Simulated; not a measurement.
{"formula": "SrS2O6", "space_group": "R3", "property": "orbital make-up of the electronic states", "method": {"name": "r²SCAN+rVV10, with Löwdin's projections of the states", "program": "our DFT code", "known_error": "In our tests on 61 crystals, our DFT code and VASP agreed within 0.05 eV on a centre and 1 point on a share nine times in ten, but another choice of orbitals often changes a share by 10 to 60% of itself, and typically moves a centre by 0.1 eV, or by 0.3 for an early metal's d and 0.7 for a metal's p."}, "notes": ["Our DFT code projects the states on free atoms' orbitals, made orthogonal by Löwdin's method, and our own script averages over energy, so counts and shares are approximate.", "A shell's centre is the mean energy of the middle 80% of its filled states, over all its element's atoms, and its marks are the means around their 10% and 90% points. Its count includes its share of the bonds, so a formally empty shell has one too.", "Energies are from the valence-band top, and states are counted down to −12 eV. A shell may have gaps between its marks, so its centre is a mean and needn't be a level. Weight in a distant band can pull a mark far out, and the centre too.", "The shares of the highest filled and the lowest empty state are means over any states that are degenerate with them. Those within 0.3 eV can differ, since a flatter band nearby can outweigh that state.", "The empty d shell of Sr is projected on for the shares, and not for the counts.", "The d shell of Sr is wide enough to take in part of the neighbours' states, so its weight in the filled states can be too high.", "The remaining notes are on the crystal's structure and ground state.", "The gap in r²SCAN+rVV10 is typically 20 to 30% too narrow, by our tests."], "caution": "Some of these results are doubtful; see the notes after them.", "values": {"filled_shells": {"S 3p": {"electrons_per_atom": 1.7, "centre_eV": -6.48, "lower_mark_eV": -10.8, "upper_mark_eV": -3.0}, "O 2p": {"electrons_per_atom": 4.9, "centre_eV": -2.86, "lower_mark_eV": -6.4, "upper_mark_eV": -0.5}}, "shares_within_0.3_eV_of_the_valence_band_top_percent": {"O 2p": 77, "S 3p": 7, "Sr 4d": 1, "the rest": 15}, "shares_within_0.3_eV_of_the_conduction_band_bottom_percent": {"S 3p": 9, "O 2p": 7, "Sr 4d": 7, "the rest": 77}, "shares_of_the_highest_filled_state_percent": {"O 2p": 76, "S 3p": 8, "Sr 4d": 1, "the rest": 15}, "shares_of_the_lowest_empty_state_percent": {"S 3p": 8, "Sr 4d": 5, "O 2p": 2, "the rest": 85}}, "structure": {"cell": {"a": 5.883, "c": 16.484}, "sites": [["Sr", "3a", 0, 0, 0], ["S", "3a", 0, 0, 0.2676], ["S", "3a", 0, 0, 0.3981], ["O", "9b", 0.1297, 0.4009, 0.0859], ["O", "9b", 0.1393, 0.7419, 0.9128]], "relaxed_in": "r²SCAN+rVV10", "starting_structure": "a calculated one from the Alexandria database"}, "ground_state": {"method": "r²SCAN+rVV10", "program": "our DFT code", "energy_above_hull_meV_per_atom": 138, "magnetic_order": "none"}, "notes_on_the_results": {"notes": ["What a shell has below the lowest energy that is counted, as in the 2s bands of N, O and F, is left out, so its count can be short. That limit may run through a band here, so the marks and centres of S 3p may depend on it.", "The rest of the states lies in shells that aren't named, such as most elements' outer s, or in no orbital, as between the atoms. At the conduction-band bottom it is so large that the named shells are a poor description. Most metals' empty p shells aren't projected on, so their neighbours' counts and shares take in part of that weight."]}, "run_times": {"this_property": ["Our DFT code, r²SCAN+rVV10 single point with density of states, 2 runs (9 atoms, 5×5×5 k-mesh, 12×12×12 k-mesh for the density of states): 24 to 26 s each on 16 vCPUs (AMD EPYC).", "Of these, the runs added for the analysis of the shells (methods run: r²SCAN+rVV10) used 6.4 vCPU-minutes.", "Of these, the runs added for the analysis of the band edges (methods run: r²SCAN+rVV10) used 6.9 vCPU-minutes.", "A calculation may also rest on runs that weren't added for it."]}}